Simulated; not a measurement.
{"formula": "La5Se7", "space_group": "C2/m", "property": "electric field gradients and quadrupole couplings", "method": {"name": "r²SCAN+rVV10", "program": "dft", "known_error": "In our tests on 74 crystals, 83 quadrupole couplings of various elements lay typically 10% from the measured ones, and within 25% four times in five, though small ones can be far off."}, "notes": ["The gradients are for atoms at rest. Vzz is the tensor's principal value of largest size. A coupling is the size of eQVzz/h, for the isotope's tabulated quadrupole moment Q (Stone, IAEA, INDC(NDS)-0833, 2021). A site's number counts its element's sites in the structure's order."], "caution": "Some of these results are doubtful; see the notes after them.", "values": {"sites": {"La1": {"Vzz_1e21_V_per_m2": -6.6, "asymmetry": 0.14, "Vzz_axis": "at 24° to its shortest bond (to Se)", "isotope": "139La", "quadrupole_coupling_size_MHz": 32.9, "highest_NQR_line_MHz": 7.04}, "La2": {"Vzz_1e21_V_per_m2": -1.82, "asymmetry": 0.85, "Vzz_axis": "along a", "isotope": "139La", "quadrupole_coupling_size_MHz": 9.04, "highest_NQR_line_MHz": 1.79}, "La3": {"Vzz_1e21_V_per_m2": -7.68, "asymmetry": 0.74, "Vzz_axis": "along b", "isotope": "139La", "quadrupole_coupling_size_MHz": 38.2, "highest_NQR_line_MHz": 7.71}, "Se1": {"Vzz_1e21_V_per_m2": 3.38, "asymmetry": 0.27}, "Se2": {"Vzz_1e21_V_per_m2": -4.02, "asymmetry": 0.43}, "Se3": {"Vzz_1e21_V_per_m2": -4.28, "asymmetry": 0.11}, "Se4": {"Vzz_1e21_V_per_m2": -1.65, "asymmetry": 0.09}}}, "structure": {"cell": {"a": 14.17, "b": 4.189, "c": 12.566, "beta": 105.29}, "sites": [["La", "2a", 0, 0, 0], ["La", "4i", 0.1129, 0, 0.4217], ["La", "4i", 0.3014, 0, 0.1897], ["Se", "2d", 0, 0.5, 0.5], ["Se", "4i", 0.0429, 0, 0.7845], ["Se", "4i", 0.2608, 0, 0.6497], ["Se", "4i", 0.3404, 0, 0.9496]], "relaxed_in": "r²SCAN+rVV10", "starting_structure": "a calculated one, made by putting other elements into a structure from the Materials Project or the Crystallography Open Database and relaxing it with the learned potential PET-OMat"}, "ground_state": {"method": "r²SCAN+rVV10", "program": "dft", "energy_above_hull_meV_per_atom": 35, "magnetic_order": "none"}, "notes_on_the_results": {"notes": ["At Se1, Se2, Se3 and Se4, a coarser mesh of k-points may change the gradient by up to a quarter, or by 0.04 × 10²¹ V/m² where it is small.", "Where the asymmetry is near 1, Vzz's sign and axis say little."]}, "run_times": {"this_property": ["r²SCAN+rVV10 single point with electric field gradients, 2 runs (12 atoms): 25 s (288 k-points) and 32 s (576 k-points) on 16 vCPUs (AMD EPYC)."]}}